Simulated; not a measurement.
{"formula": "W3NiRh4", "space_group": "I4/mmm", "property": "relaxed structure and formation energy", "method": {"name": "r²SCAN", "program": "dft", "known_error": "On alloys and other crystals with few anions or none in our tests, it missed measured formation enthalpies by 0.05 eV per atom and volumes by 1.5% on average. Its competing phases and elements may have used any of our builds. Put on one zero, their energies agreed within 0.13 meV per atom in nine of ten, but about one magnetic run in fifty ended in another state."}, "notes": ["A learned potential took the relaxation's first steps, and DFT finished it. No distortion of lower symmetry was looked for, except any that an order of spins or orbitals brings, so the crystal may be unstable against one.", "The values with spin–orbit coupling rest on a further run, with no atom moved. All the others leave it out.", "The hull is built from a list of measured and predicted phases of these elements, in the same method. Most of those were relaxed by a learned potential and then loosely by DFT, which in a few left the potential's cell as it was.", "In our tests the cohesive energies of 22 transition metals missed by 0.4 eV per atom on average, and a compound carries its elements' errors in proportion.", "The states at the Fermi level are averaged over about 0.1 eV.", "A label such as W1 counts that element's sites, in the structure's order.", "The formation energy is relative to bcc W, ferromagnetic fcc Ni and fcc Rh.", "Our list of phases has no other structure of this formula, so none was compared."], "values": {"formation_energy_eV_per_atom": -0.15, "energy_above_hull_meV_per_atom": 63, "cohesive_energy_eV_per_atom": 6.44, "band_gap_eV": 0.0, "states_at_fermi_level_per_eV_per_atom": 0.65, "unenhanced_sommerfeld_coefficient_mJ_per_K2_per_mol_of_atoms": 1.52, "density_g_per_cm3": 15.14, "volume_Å3_per_atom": 14.01, "magnetic_order": "none", "formation_energy_with_spin_orbit_eV_per_atom": -0.142, "band_gap_with_spin_orbit_eV": 0.0, "states_at_fermi_level_with_spin_orbit_per_eV_per_atom": 0.64, "dimensions_of_bonding": 3, "is_polar": false, "nearest_neighbours_Å": {"Ni–Rh": 2.65, "W–Rh": 2.65}, "neighbours": {"W1": "8 Rh at 2.65 Å and 4 Ni at 2.72 Å [cuboctahedron]", "W2": "8 Rh (4 at 2.70 and 4 at 2.79 Å) and 4 W at 2.72 Å [cuboctahedron]", "Ni": "8 Rh at 2.65 Å and 4 W at 2.72 Å [cuboctahedron]", "Rh": "6 W (2 at 2.65, 2 at 2.70 and 2 at 2.79 Å), 2 Ni at 2.65 Å and 4 Rh at 2.72 Å [cuboctahedron]"}, "shortest_distances_of_other_pairs_Å": {"Ni–Ni": 3.85}, "lowest_mixture_of_other_formulas": [{"formula": "WNiRh2", "space_group": "Pmmn", "share_of_atoms": 0.5, "formation_energy_eV_per_atom": -0.228, "structure_is_from": "Alexandria"}, {"formula": "WRh2", "space_group": "Pnma", "share_of_atoms": 0.375, "formation_energy_eV_per_atom": -0.264, "structure_is_from": "Alexandria"}, {"formula": "W", "share_of_atoms": 0.125}], "energy_above_that_mixture_meV_per_atom": 63}, "structure": {"cell": {"a": 3.85, "c": 15.123}, "sites": [["W", "2a", 0, 0, 0], ["W", "4e", 0, 0, 0.2539], ["Ni", "2b", 0, 0, 0.5], ["Rh", "8g", 0, 0.5, 0.1206]], "relaxed_in": "r²SCAN", "before_relaxation": {"source": "a calculated one from the Alexandria database", "space_group": "I4/mmm", "cell": {"a": 3.894, "c": 15.234}, "sites": [["W", "2a", 0, 0, 0], ["W", "4e", 0, 0, 0.2533], ["Ni", "2b", 0, 0, 0.5], ["Rh", "8g", 0, 0.5, 0.1212]]}}, "notes_on_the_results": {"notes": ["No lower state came from starting with parallel or opposed spins."]}, "run_times": {"relaxation_and_ground_state": ["The learned potential PET-OMat, first guess at the structure, which DFT may not use (8 atoms): 9 s on 4 vCPUs (AMD EPYC).", "r²SCAN single point, 9 runs: from 7 s (8 atoms, 392 k-points, light settings) to 36 s (16 atoms, 196 k-points, spin-polarised, light settings) on 4 vCPUs (Intel Xeon), summing to 2.6 min.", "r²SCAN single point, 2 runs (16 atoms, spin-polarised, light settings): 14 s (200 k-points) and 22 s (288 k-points) on 16 vCPUs (AMD EPYC).", "r²SCAN relaxation (8 atoms, 400 k-points, 7 steps): 21 s on 4 vCPUs (Intel Xeon).", "r²SCAN single point with band energies (8 atoms, 400 k-points, bands at 172 k-points): 19 s on 4 vCPUs (Intel Xeon).", "r²SCAN single point with density of states (8 atoms, 243 k-points, 1,944-point k-mesh for the density of states): 13 s on 4 vCPUs (Intel Xeon).", "r²SCAN+SOC single point with density of states (8 atoms, 243 k-points, 1,944-point k-mesh for the density of states): 18 s on 16 vCPUs (AMD EPYC).", "Together these used 29 vCPU-minutes."]}}